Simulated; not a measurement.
{"material": "amorphous Si₂N₂O", "defect": "W in place of Si", "method": "These results are calculated by density functional theory, in the hybrid HSE06 unless a key names another functional. The film is modelled by 6 periodic cells, with no surface, which were chosen from 32 for a low energy, a wide gap and few dangling bonds. First the learned potential PET-MAD-S 1.6 quenched 1 from the melt at about 60 K/ps, with springs to keep hot anions from pairing; learned NEP potentials quenched 5 from the melt at about 4 K/ps and a chosen density, with springs against gas molecules, and the learned PET-MAD-S 1.6 annealed those. r²SCAN then aged each by keeping whichever of over 100 local disturbances lowered it, and r²SCAN+rVV10 relaxed it to zero stress. Plain r²SCAN then relaxed its atoms once more. Each site is a random Si atom of a cell. The film only relaxes about the defect, and isn't melted or annealed with it, so an impurity that was there during growth may be bonded otherwise. Our plane-wave PAW DFT code relaxed each charge at fixed volume and spin, first in r²SCAN (500 eV) from distorted starts and from the neighbouring charges' structures, and then in HSE06 (450 eV) from the best of those, at the k-point (¼, ¼, ¼), with Γ too for the band edges. Spin–orbit coupling and zero-point motion are left out. Charged cells have Kumagai and Oba's correction, and vertical levels that of Gake et al., both in our own code, with the film's dielectric constants from perturbation theory in r²SCAN, at Γ in one to three of its cells.", "known_error": "In our tests, mostly on vacancies, H and main-group guests in oxides and nitrides, a site's thermodynamic level in HSE06 moved by 0.05 eV in VASP at the same structures (root mean square), by 0.2 in a cell four times as large, and by 0.2 with 60% more starts, which moved a mean of six sites by 0.1. Most hardly moved, and a few by 1 eV or more. Those starts moved HSE06's vertical levels by 0.4 eV, and formation energies in both HSE06 and r²SCAN by 0.2, apart from two sites in Si₃N₄. Where we compared them, HSE06's gaps of such cells lay from about 1.5 eV under measured ones (SiO₂ and AlN) to about 1 over (Nb₂O₅), so whether a level near an edge is in a real film's gap isn't settled.", "check_against_measurements": "We found no measured level of an identified defect in an amorphous nitride. In HSE06, eleven vertical levels in amorphous oxides were 0.9 eV from measured absorption, photoemission and detrapping energies (root mean square), which misses our bar of 0.6, though an absorption also has the attraction that these leave out. The error in a change was 1.2 eV, against 2.1 for predicting none. HSE06's thermodynamic levels in two silicate glasses failed against redox potentials in melts: under 80% of pairs were in order, and changes were worse than predicting none. A melt compensates each charge and these cells don't, and the errors follow the defect's charge, by about 1 eV for each unit.", "definitions": "A level is the Fermi level at which two relaxed charges are equal in energy, whatever barrier lies between them. A vertical level keeps the atoms of its first charge, and has no attraction between electron and hole. Each method's edges are its own highest filled and lowest empty levels of the same cell with nothing added. They can be tail states, and they and the film's own traps can lie on the miscoordinated atoms that a fast quench leaves. U is the level at which a charge gains an electron less that at which it loses one. It is given only at sites where every carrier is on or beside the defect, and the spin on the W changes in both steps with no bond between anions made or broken, so its mean needn't be the difference of the mean levels. A carrier counts as spread if under about half of it lies in a sphere of 15 atoms' volume. So small a cell can't hold a shallow, hydrogen-like state. A state with no unpaired electron is spin-restricted. Each method has its own state of each charge, which is the lowest that it found, except that one with a spread carrier has to be 0.7 eV lower to count, and one with a carrier trapped elsewhere 0.5 eV. Charges that weren't tried can be lower, as the film itself can trap further carriers. A bond is any contact within 0.45 Å of the covalent radii's sum that no third atom bridges at over 80°. Formation energies have the Fermi level at the method's own valence edge, and exchange atoms with bcc W and Si. They leave out what the glass itself gained, where undoing the defect shows a gain. If the W held all the change, its formal valence would be the charge plus 4. An atom's spin or share is that in its Voronoi cell.", "charges_tried": ["+2", "+1", "0", "−1"], "site": "2 of 6", "place_angstrom": [6.57, 5.06, 5.15], "bonds_of_the_Si_that_was_there_in_r2scan": "O at 1.62, N at 1.74, N at 1.75, N at 1.78 Å", "the_host_cells_atoms_by_number_of_bonds_in_r2scan": {"N": {"3": 44}, "O": {"2": 21, "3": 1}, "Si": {"4": 43, "5": 1}}, "structure_before_relaxing_made_from_the_r2scan_host": {"lattice_angstrom": [[11.263, -0.016, 0.034], [-0.017, 10.903, 0.056], [0.034, 0.056, 10.665]], "positions_angstrom": {"N1": [6.02, 0.72, 3.54], "N2": [8.65, 7.94, 7.77], "N3": [4.71, 7.51, 4.01], "N4": [7.74, 3.04, 8.18], "N5": [6.32, 3.41, 5.76], "N6": [2.37, 7.29, 5.45], "N7": [6.5, 10.7, 0.97], "N8": [9.62, 5.68, 1.91], "N9": [10.69, 3.6, 8.2], "N10": [6.73, 6.62, 5.93], "N11": [1.25, 10.53, 1.09], "N12": [2.36, 8.03, 0.31], "N13": [1.79, 3.39, 8.07], "N14": [4.74, 6.95, 9.86], "N15": [2.64, 7.97, 8.29], "N16": [6.69, 5.69, 8.48], "N17": [4.61, 8.49, 6.54], "N18": [7.08, 6.24, 0.83], "N19": [3.99, 10.61, 2.2], "N20": [11.16, 1.14, 9.6], "N21": [6.16, 3.87, 10.51], "N22": [10.05, 3.63, 3.53], "N23": [0.13, 8.1, 6.72], "N24": [7.45, 0.67, 6.04], "N25": [9.88, 1.01, 4.5], "N26": [3.45, 3.3, 0.99], "N27": [0.91, 2.76, 0.24], "N28": [10.05, 10.53, 7.37], "N29": [9.3, 9.41, 5.38], "N30": [0.41, 9.38, 9.29], "N31": [7.08, 8.58, 10.02], "N32": [9.05, 10.04, 9.87], "N33": [0.37, 3.45, 5.36], "N34": [3.88, 5.75, 7.33], "N35": [4.93, 4.99, 4.56], "N36": [2.87, 6.47, 2.73], "N37": [0.07, 6.18, 4.13], "N38": [4.34, 9.75, 10.13], "N39": [4.14, 2.52, 3.79], "N40": [4.3, 4.11, 8.98], "N41": [4.5, 10.82, 5.25], "N42": [9.05, 2.83, 6.14], "N43": [6.81, 9.15, 4.66], "N44": [0.33, 7.7, 1.61], "O45": [0.87, 5.58, 6.73], "O46": [2.13, 9.99, 6.81], "O47": [8.67, 4.71, 10.08], "O48": [5.34, 8.25, 1.4], "O49": [2.15, 9.01, 3.32], "O50": [10.62, 1.09, 1.84], "O51": [9.45, 7.24, 10.31], "O52": [1.65, 5.37, 0.57], "O53": [4.24, 11.06, 7.78], "O54": [6.55, 0.19, 8.98], "O55": [9.15, 7.69, 3.39], "O56": [7.66, 3.94, 2.01], "O57": [3.64, 3.22, 6.32], "O58": [5.13, 4.85, 2.14], "O59": [8.9, 5.35, 7.1], "O60": [8.79, 10.11, 2.89], "O61": [8.21, 1.54, 2.19], "O62": [2.38, 0.68, 3.57], "O63": [4.5, 1.57, 9.88], "O64": [5.68, 2.27, 1.63], "O65": [7.86, 5.13, 4.17], "O66": [1.39, 3.97, 2.74], "Si67": [9.17, 3.78, 7.54], "Si68": [4.98, 9.83, 1.1], "Si69": [5.76, 7.96, 5.31], "Si70": [3.78, 10.08, 6.59], "Si71": [7.27, 4.25, 9.29], "Si72": [7.35, 10.28, 10.2], "Si73": [10.47, 6.95, 2.75], "Si74": [2.31, 10.43, 2.49], "Si75": [4.16, 0.69, 3.67], "Si76": [7.44, 2.35, 6.53], "Si77": [3.55, 8.22, 9.74], "Si78": [7.74, 6.49, 7.34], "Si79": [1.84, 6.79, 1.35], "Si80": [8.65, 8.37, 9.45], "Si81": [8.77, 5.95, 0.44], "Si82": [2.97, 7.76, 3.92], "Si83": [6.52, 4.7, 1.21], "Si84": [4.6, 3.12, 10.29], "Si85": [6.26, 10.78, 5.0], "Si86": [4.7, 3.4, 5.12], "Si87": [1.82, 3.86, 1.15], "Si88": [3.39, 7.29, 6.86], "Si89": [8.44, 8.99, 4.02], "Si90": [8.8, 4.58, 2.96], "Si91": [10.44, 10.63, 9.03], "Si92": [3.3, 4.08, 7.65], "Si93": [0.54, 2.77, 9.19], "Si94": [6.69, 1.04, 2.08], "Si95": [9.17, 0.13, 5.87], "Si96": [4.92, 0.19, 9.16], "Si97": [4.42, 5.98, 3.3], "Si98": [4.96, 5.7, 8.7], "Si99": [0.39, 1.11, 0.57], "Si100": [9.43, 0.71, 2.86], "Si101": [6.05, 7.44, 0.16], "Si102": [0.29, 4.42, 3.88], "Si103": [0.62, 4.0, 6.96], "Si104": [0.92, 8.96, 0.34], "Si105": [0.73, 6.83, 5.68], "Si106": [1.29, 8.92, 7.8], "Si107": [9.85, 8.82, 6.84], "Si108": [4.48, 3.11, 2.29], "Si109": [10.15, 2.64, 4.91], "W110": [6.57, 5.06, 5.15]}}, "gap_in_hse06_ev": 4.63, "gap_in_r2scan_ev": 3.67, "levels": [{"charges": "+2/+1", "above_valence_edge_in_hse06_ev": 0.22, "below_conduction_edge_in_hse06_ev": 4.41, "above_valence_edge_in_r2scan_ev": -0.25}, {"charges": "+1/0", "above_valence_edge_in_hse06_ev": 1.71, "below_conduction_edge_in_hse06_ev": 2.91, "above_valence_edge_in_r2scan_ev": 1.13}, {"charges": "0/−1", "above_valence_edge_in_hse06_ev": 3.11, "below_conduction_edge_in_hse06_ev": 1.52, "above_valence_edge_in_r2scan_ev": 2.4}], "vertical_levels": [{"from_charge": "+2", "to_charge": "+1", "above_valence_edge_in_hse06_ev": 1.09, "below_conduction_edge_in_hse06_ev": 3.53}, {"from_charge": "+1", "to_charge": "+2", "above_valence_edge_in_hse06_ev": -0.58, "below_conduction_edge_in_hse06_ev": 5.21, "notes_on_hse06": ["Here it lies within the valence band."]}, {"from_charge": "+1", "to_charge": "0", "above_valence_edge_in_hse06_ev": 2.74, "below_conduction_edge_in_hse06_ev": 1.88}, {"from_charge": "0", "to_charge": "+1", "above_valence_edge_in_hse06_ev": 0.71, "below_conduction_edge_in_hse06_ev": 3.92}, {"from_charge": "0", "to_charge": "−1", "above_valence_edge_in_hse06_ev": 4.15, "below_conduction_edge_in_hse06_ev": 0.48}, {"from_charge": "−1", "to_charge": "0", "above_valence_edge_in_hse06_ev": 2.01, "below_conduction_edge_in_hse06_ev": 2.62}], "u_by_charge_in_hse06_ev": {"+1": 1.5, "0": 1.4}, "states_in_hse06": [{"charge": "+2", "unpaired_electrons": 0, "lowest_of_the_charges_tried_at_fermi_levels": "below 0.22 eV", "formation_energy_in_r2scan_ev": 2.67, "correction_included_in_hse06_ev": 1.44, "bonds_of_the_added_W": "O at 1.78, N at 1.81, N at 1.89, N at 1.95, O at 2.52 Å", "other_minima": [{"uncorrected_energy_over_this_in_hse06_ev": 0.43, "unpaired_electrons": 2, "carriers": "some trapped elsewhere in the film"}], "unpaired_electrons_tried_in_either_method": [0, 2], "starts": {"HSE06": 3, "r²SCAN": 14}, "largest_force_ev_per_angstrom": 0.017, "relaxed_positions_of_atoms_that_moved_over_0.15_angstrom": {"N5": [6.21, 3.2, 5.92], "O57": [3.5, 3.33, 6.28], "O59": [8.65, 5.28, 6.91], "O65": [7.96, 5.15, 4.05], "Si76": [7.44, 2.2, 6.63], "Si90": [8.91, 4.51, 2.8], "W110": [6.72, 4.98, 5.32]}}, {"charge": "+1", "unpaired_electrons": 1, "carriers": "on or beside the defect", "lowest_of_the_charges_tried_at_fermi_levels": "above 0.22 eV and below 1.71 eV", "formation_energy_in_r2scan_ev": 2.42, "correction_included_in_hse06_ev": 0.45, "bonds_of_the_added_W": "O at 1.79, N at 1.92, N at 1.93, N at 2.01, O at 2.43 Å", "atoms_with_most_spin": [{"atom": "W110", "spin": 0.76}], "unpaired_electrons_tried_in_either_method": [1], "starts": {"HSE06": 1, "r²SCAN": 8}, "largest_force_ev_per_angstrom": 0.028, "relaxed_positions_of_atoms_that_moved_over_0.15_angstrom": {"N5": [6.16, 3.16, 5.88], "N10": [6.72, 6.81, 6.03], "O57": [3.47, 3.31, 6.27], "O59": [8.65, 5.3, 6.9], "O65": [7.99, 5.09, 4.03], "Si90": [8.92, 4.49, 2.79], "W110": [6.79, 5.0, 5.36]}}, {"charge": "0", "unpaired_electrons": 2, "carriers": "on or beside the defect", "lowest_of_the_charges_tried_at_fermi_levels": "above 1.71 eV and below 3.11 eV", "formation_energy_in_r2scan_ev": 3.55, "bonds_of_the_added_W": "O at 1.84, N at 1.96, N at 2.02, N at 2.03 Å", "atoms_with_most_spin": [{"atom": "W110", "spin": 1.48}, {"atom": "N35", "spin": 0.11, "from_the_added_atom_angstrom": 2.0, "bonds": "Si at 1.68, Si at 1.70, W at 2.02 Å"}], "other_minima": [{"uncorrected_energy_over_this_in_hse06_ev": 0.23, "unpaired_electrons": 0}], "unpaired_electrons_tried_in_either_method": [0, 2], "starts": {"HSE06": 2, "r²SCAN": 13}, "largest_force_ev_per_angstrom": 0.012, "relaxed_positions_of_atoms_that_moved_over_0.15_angstrom": {"N5": [6.16, 3.14, 5.76], "N10": [6.72, 6.79, 6.01], "N22": [10.14, 3.54, 3.44], "N35": [4.79, 4.91, 4.66], "O65": [8.24, 5.22, 4.17], "Si86": [4.57, 3.3, 5.15], "Si90": [8.95, 4.54, 2.87], "W110": [6.74, 5.0, 5.21]}}, {"charge": "−1", "unpaired_electrons": 1, "carriers": "on or beside the defect", "lowest_of_the_charges_tried_at_fermi_levels": "above 3.11 eV", "formation_energy_in_r2scan_ev": 5.95, "correction_included_in_hse06_ev": 0.08, "bonds_of_the_added_W": "O at 1.86, N at 1.94, N at 2.06, N at 2.08 Å", "atoms_with_most_spin": [{"atom": "W110", "spin": 0.81}], "unpaired_electrons_tried_in_either_method": [1, 3], "starts": {"HSE06": 1, "r²SCAN": 14}, "largest_force_ev_per_angstrom": 0.015, "relaxed_positions_of_atoms_that_moved_over_0.15_angstrom": {"N5": [6.18, 3.21, 5.61], "N10": [6.75, 6.82, 5.98], "N22": [10.16, 3.56, 3.43], "N35": [4.56, 4.91, 4.71], "O57": [3.57, 3.09, 6.42], "O65": [8.25, 5.23, 4.17], "Si86": [4.54, 3.3, 5.15], "Si90": [8.95, 4.57, 2.88], "Si97": [4.62, 5.99, 3.44], "W110": [6.59, 5.15, 5.0]}}]}